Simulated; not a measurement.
{"formula": "ZnSc4N2S", "space_group": "P-6m2", "property": "relaxed structure and formation energy", "method": {"name": "r²SCAN", "program": "dft", "known_error": "On compounds other than oxides and halides in our tests, it missed measured formation enthalpies by 0.06 eV per atom and volumes by 1.6% on average. Its competing phases and elements may have used any of our builds. Put on one zero, their energies agreed within 0.13 meV per atom in nine of ten, but about one magnetic run in fifty ended in another state."}, "notes": ["A learned potential took the relaxation's first steps, and DFT finished it. No distortion of lower symmetry was looked for, except any that an order of spins or orbitals brings, so the crystal may be unstable against one.", "The hull is built from a list of measured and predicted phases of these elements, in the same method. Most of those were relaxed by a learned potential and then loosely by DFT, which in a few left the potential's cell as it was.", "In our tests the cohesive energies of 22 transition metals missed by 0.4 eV per atom on average, and a compound carries its elements' errors in proportion.", "The states at the Fermi level are averaged over about 0.1 eV.", "A label such as Sc1 counts that element's sites, in the structure's order.", "Our list of phases has no other structure of this formula, so none was compared."], "values": {"formation_energy_eV_per_atom": -1.616, "energy_above_hull_meV_per_atom": 107, "cohesive_energy_eV_per_atom": 5.38, "band_gap_eV": 0.0, "states_at_fermi_level_per_eV_per_atom": 0.5, "unenhanced_sommerfeld_coefficient_mJ_per_K2_per_mol_of_atoms": 1.17, "density_g_per_cm3": 4.19, "volume_Å3_per_atom": 15.11, "magnetic_order": "none", "dimensions_of_bonding": 3, "is_polar": false, "nearest_neighbours_Å": {"Sc–N": 2.23, "Sc–S": 2.6, "Zn–Sc": 2.92}, "neighbours": {"Zn": "6 Sc at 2.92 Å and 6 Zn at 3.30 Å [anticuboctahedron]", "Sc1": "3 N at 2.23 Å, 3 S at 2.60 Å and 10 Sc (3 at 3.08, 6 at 3.30 and 1 at 3.54 Å) [ScN₃S₃ octahedron, angles 79 to 96°]", "Sc2": "3 N at 2.29 Å, 3 Zn at 2.92 Å and 9 Sc (3 at 3.08 and 6 at 3.30 Å)", "N": "6 Sc (3 at 2.23 and 3 at 2.29 Å)", "S": "6 Sc at 2.60 Å"}, "lowest_mixture_of_other_formulas": [{"formula": "ScN", "space_group": "Fm-3m", "share_of_atoms": 0.5, "formation_energy_eV_per_atom": -2.18, "structure_is_from": "the Materials Project"}, {"formula": "ScS", "space_group": "P6_3/mmc", "share_of_atoms": 0.25, "formation_energy_eV_per_atom": -2.123, "structure_is_by_analogy": true}, {"formula": "ScZn", "space_group": "Pm-3m", "share_of_atoms": 0.25, "formation_energy_eV_per_atom": -0.407, "structure_is_from": "the Materials Project"}], "energy_above_that_mixture_meV_per_atom": 107}, "structure": {"cell": {"a": 3.3, "c": 12.816}, "sites": [["Zn", "1a", 0, 0, 0], ["Sc", "2g", 0, 0, 0.3618], ["Sc", "2h", "1/3", "2/3", 0.1727], ["N", "2i", "2/3", "1/3", 0.2719], ["S", "1d", "1/3", "2/3", 0.5]], "relaxed_in": "r²SCAN", "before_relaxation": {"source": "a calculated one from the Open Quantum Materials Database", "space_group": "P-6m2", "cell": {"a": 3.291, "c": 12.899}, "sites": [["Zn", "1a", 0, 0, 0], ["Sc", "2g", 0, 0, 0.3624], ["Sc", "2h", "1/3", "2/3", 0.1741], ["N", "2i", "2/3", "1/3", 0.2709], ["S", "1d", "1/3", "2/3", 0.5]]}}, "notes_on_the_results": {"notes": ["Through its 3 N and 3 S, Sc1 shares a face with 1 Sc, edges with 9 Sc, and corners with 9 Sc (Sc–N/S–Sc 137 to 177°). Through its 3 N, Sc2 shares edges with 3 Sc, and corners with 9 Sc (Sc–N–Sc 92 to 177°). That count leaves out Zn.", "The formation energy is relative to hcp Zn, hcp Sc (ferromagnetic in r²SCAN, unlike the real metal; the moments lower that metal by about 40 meV per Sc atom), N₂ molecules and orthorhombic S₈.", "No lower state came from starting with parallel or opposed spins."]}, "run_times": {"relaxation_and_ground_state": ["The learned potential PET-MAD, first guess at the structure, which DFT may not use (8 atoms): 14 s on 4 vCPUs (AMD EPYC).", "r²SCAN single point, 10 runs: from 6 s (8 atoms, 363 k-points, light settings) to 41 s (16 atoms, 242 k-points, spin-polarised, light settings) on 4 vCPUs (AMD EPYC), summing to 2.0 min.", "r²SCAN single point, 2 runs (16 atoms, 288 k-points, spin-polarised, light settings): 25 to 27 s each on 16 vCPUs (AMD EPYC).", "r²SCAN relaxation (8 atoms, 363 k-points, 6 steps): 17 s on 4 vCPUs (AMD EPYC).", "r²SCAN single point with band energies (8 atoms, 432 k-points, bands at 150 k-points): 11 s on 4 vCPUs (AMD EPYC).", "Together these used 25 vCPU-minutes."]}}